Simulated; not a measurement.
{"formula": "La8AgGa2", "space_group": "C2/m", "property": "optical response and colour of a metal", "method": {"name": "r²SCAN", "program": "dft", "known_error": "In our tests on 21 metals, its reflectance near 633 nm missed the measured one by 4 percentage points in the median, but by 19 to 28 in copper, TiN and AuAl₂, and in an earlier test by 38 in VN."}, "notes": ["The spectrum is that of independent particles, without local fields or spin–orbit coupling. The free electrons' damping isn't calculated, but taken as 0.1 eV. The transitions between bands are smeared by 0.1 eV, and their lifetimes, which would smooth peaks and dips, are left out.", "A reflectance is a flat surface's at normal incidence, and the colour is that of its mirror reflection in daylight. They and ε are means over polarisations. The film is free-standing and has that mean ε, and the sunlight is AM1.5G. The sphere is far smaller than the wavelength, and a value for a range is a mean over photon energy.", "r²SCAN misplaces the f levels of La, so the transitions from or to them are unreliable.", "The lowest plasmon is taken as the first energy at which ε₁ rises through zero with an ε₂ under 2, or under 5 if that zero is sharp. The strongest peak of energy loss can lie far higher. Over 8 eV ε₁ often grazes zero, so the plasmon can be many eV wide, and another zero could have counted. Its energy hasn't been tested against measurement."], "structure": {"cell": {"a": 19.435, "b": 5.248, "c": 6.982, "beta": 103.95}, "sites": [["La", "4i", 0.0924, 0, 0.4659], ["La", "4i", 0.1623, 0, 0.971], ["La", "4i", 0.2924, 0, 0.7016], ["La", "4i", 0.4801, 0, 0.2228], ["Ag", "2a", 0, 0, 0], ["Ga", "4i", 0.3176, 0, 0.2684]], "relaxed_in": "r²SCAN", "starting_structure": "a calculated one from the Alexandria database"}, "values": {"unscreened_plasma_energy_of_free_electrons_eV": 2.22, "least_unscreened_plasma_energy_over_polarisations_eV": 1.84, "polarisation_of_plasmon_and_onset": "in the direction in which the crystal conducts best", "lowest_plasmon_eV": 10.79, "interband_onset_eV": null, "reflectance_percent": {"450 nm": 64, "550 nm": 65, "633 nm": 65, "650 nm": 65}, "permittivity_at_633_nm": {"ε1": -9.7, "ε2": 24}, "interband_ε2": {"0.5 eV": 99, "0.75 eV": 64, "1 eV": 46, "1.25 eV": 39, "1.5 eV": 34, "2 eV": 23, "3 eV": 9.9, "5 eV": 4.3}, "plasmonic_quality_−ε1/ε2_at_633_nm": 0.4, "colour_CIELAB": {"L*": 84, "a*": 0, "b*": 1, "C*": 1}, "sunlight_absorbed_by_an_opaque_piece_percent": 34, "daylight_through_a_10_nm_film_percent": 21, "width_of_hyperbolic_range_eV": 0.0, "absorption_of_a_small_sphere_in_water_um2_per_um3": {"400 to 700 nm": 16, "700 to 1350 nm": 3.9}, "mean_interband_ε2_from_800_to_2500_nm": 53}, "ground_state": {"method": "r²SCAN", "program": "dft", "energy_above_hull_meV_per_atom": 28, "magnetic_order": "none"}, "notes_on_the_results": {"notes": ["The free electrons' plasma energy is 2.22 eV (2.4 at 25° from c, 2.3 along b and 1.8 at 39° from a). The plasmon is given for light polarised in the direction in which the crystal conducts best. That polarisation's ε₁ first rises through zero at 0.34 eV, but with an ε₂ of 141 that is too damped to count as a plasmon. The lowest zero that is sharp, or has little loss, is the plasmon at 10.79 eV.", "For light polarised in the direction in which the crystal conducts best, the ε₂ of the transitions between bands is already over 1 at 0.3 eV, the lowest energy that is looked at, so no onset is given. A clear window, in which it stays under 1 just above the plasmon, is looked for only where the plasmon lies under 5 eV.", "The absorption of a small sphere of it in water has no strong, clear peak between 0.5 and 5 eV, but rises to 122 μm² per μm³ by 5 eV. The sphere's plasmon needs ε₁ near −3.5 and a small ε₂.", "From 1.03 eV to 1.46 eV, ε₁ is negative for one polarisation and positive for another, and that is the widest of several such stretches. But to count as hyperbolic it has to be larger in size than ε₂ in both, and no such range is 0.05 eV wide. Within that stretch it comes nearest at 1.16 eV, where ε is −15 + 45i at 22° from c and 4.8 + 36i along b."]}, "run_times": {"this_property": ["r²SCAN single point with independent-particle optics (11 atoms, 196 k-points, 257 bands, k·p interpolation between the k-points): 65 s on 16 vCPUs (AMD EPYC)."]}}